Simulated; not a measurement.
{"formula": "BaPdO(AsO4)", "space_group": "C2/c", "property": "band gap", "method": {"name": "HSE06, without phonons or spin–orbit coupling", "program": "dft", "known_error": "We have no test on such magnets, and in our tests on 44 magnetic insulators of 3d metals HSE06 missed the measured gap by 0.7 eV on average."}, "notes": ["Coordinates of k are in the reciprocal axes of the conventional cell.", "The remaining notes are on the crystal's structure and ground state.", "r²SCAN can choose the wrong magnetic order, or give one to a crystal that really has none."], "caution": "Some of these results are doubtful; see the notes after them.", "structure": {"cell": {"a": 7.563, "b": 9.65, "c": 6.957, "beta": 103.92}, "sites": [["Ba", "4e", 0, 0.357, 0.25], ["Pd", "4a", 0, 0, 0], ["As", "4e", 0, 0.7161, 0.25], ["O", "4e", 0, 0.0752, 0.25], ["O", "8f", 0.1215, 0.1802, 0.6257], ["O", "8f", 0.135, 0.3865, 0.9175]], "relaxed_in": "r²SCAN", "starting_structure": "a calculated one from the Alexandria database"}, "values": {"band_gap_eV": 1.49, "gap_type": "direct", "valence_top_at": "zone-boundary point k = (0.5, 0.5, −0.5)", "conduction_bottom_at": "zone-boundary point k = (0.5, 0.5, −0.5)", "least_direct_gap_eV": 1.49, "sizes_of_the_largest_moments_within_atomic_spheres_μB": {"Pd": 0.37}}, "ground_state": {"method": "r²SCAN", "program": "dft", "energy_above_hull_meV_per_atom": 76, "band_gap_eV": 0.11, "magnetic_order": "antiferromagnetic"}, "notes_on_the_results": {"notes": ["HSE06 can hold up moments and open a false gap in a compound of a 4d or 5d metal that is really a metal, as many ruthenates and molybdates are."]}, "run_times": {"this_property": ["HSE06 single point with band energies, 2 runs (16 atoms, 45 k-points, spin-polarised): 65 s (bands at 9 k-points) and 65 s (bands at 8 k-points) on 16 vCPUs (AMD EPYC)."]}}